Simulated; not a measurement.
{"formula": "EuNpO4", "space_group": "C2/c", "property": "orbital make-up of the electronic states", "method": {"name": "r²SCAN+U (U = 1 eV on Np), with Löwdin's projections of the states", "program": "dft", "known_error": "We haven't tested it with a U on an f shell, and without a U another choice of orbitals often changes a share by 10 to 60% of itself, and typically moves a centre by 0.1 eV, or by 0.3 for an early metal's d and 0.7 for a metal's p."}, "notes": ["The DFT code projects the states on free atoms' orbitals, made orthogonal by Löwdin's method, and our own script averages over energy, so counts and shares are approximate.", "A shell's centre is the mean energy of the middle 80% of its filled states, over all its element's atoms, and its marks are the means around their 10% and 90% points. Its count includes its share of the bonds, so a formally empty shell has one too.", "What a shell has below the lowest energy that is counted, as in the 2s bands of N, O and F, is left out, so its count can be short.", "Energies are from the valence-band top, and states are counted down to −12 eV. A shell may have gaps between its marks, so its centre is a mean and needn't be a level. Weight in a distant band can pull a mark far out, and the centre too.", "The U lowers the filled states of the shell that it acts on and raises the empty ones, so these figures depend on its size.", "In reality the 5f states of Np are much changed by spin–orbit coupling and by correlation, which are left out, so their figures are only a rough guide.", "The shares of the highest filled and the lowest empty state are means over any states that are degenerate with them. Those within 0.3 eV can differ, since a flatter band nearby can outweigh that state.", "The rest of the states lies in shells that aren't named, such as most elements' outer s, or in no orbital, as between the atoms. Most metals' empty p shells aren't projected on, so their neighbours' counts and shares take in part of that weight.", "The d shells of Eu and Np are wide enough to take in part of the neighbours' states, so their weight in the filled states can be too high.", "These states are calculated without spin–orbit coupling, which would split Eu 4f.", "The remaining notes are on the crystal's structure and ground state.", "r²SCAN puts Eu's filled 4f levels too high, which narrows the gap of a compound of divalent Eu or closes it, and its volume can be 5% too small. It also binds trivalent Eu too weakly, by about 0.6 eV for each Eu atom beyond its usual error, in our test against measurement.", "The ground state's moments on neptunium are the spins alone, without the orbital moments that spin–orbit coupling brings. The real moments on neptunium, and their order, may be quite different, or they may vanish.", "Beside the open 4f shell of trivalent Ce, Eu or Yb, the gap in r²SCAN+U usually opens at the 4f levels, and was 4 to 8 times too narrow in our tests on five oxides.", "With spin–orbit coupling a gap in r²SCAN+U is usually too narrow, so it needn't be nearer the real one than the gap without.", "r²SCAN+U can choose the wrong magnetic order, or give one to a crystal that really has none."], "caution": "The crystal's structure or ground state is in some doubt; see the notes after the results.", "values": {"filled_shells": {"Eu 5d": {"electrons_per_atom": 1.1, "centre_eV": -3.49, "lower_mark_eV": -4.7, "upper_mark_eV": -1.8}, "Eu 4f": {"electrons_per_atom": 6.2, "centre_eV": -1.14, "lower_mark_eV": -2.0, "upper_mark_eV": -0.6}, "Np 6d": {"electrons_per_atom": 1.5, "centre_eV": -4.0, "lower_mark_eV": -4.8, "upper_mark_eV": -2.5}, "Np 5f": {"electrons_per_atom": 3.6, "centre_eV": -1.5, "lower_mark_eV": -3.4, "upper_mark_eV": -0.2}, "O 2p": {"electrons_per_atom": 4.6, "centre_eV": -2.91, "lower_mark_eV": -4.5, "upper_mark_eV": -1.4}}, "shares_within_0.3_eV_of_the_valence_band_top_percent": {"Np 5f": 61, "O 2p": 22, "Eu 4f": 14, "Eu 5d": 1, "Np 6d": 1, "the rest": 2}, "shares_within_0.3_eV_of_the_conduction_band_bottom_percent": {"Eu 4f": 81, "O 2p": 12, "Np 5f": 4, "Eu 5d": 1, "the rest": 2}, "shares_of_the_highest_filled_state_percent": {"Np 5f": 46, "O 2p": 37, "Eu 4f": 14, "Eu 5d": 1, "the rest": 2}, "shares_of_the_lowest_empty_state_percent": {"Eu 4f": 91, "O 2p": 6, "the rest": 3}, "other_spins_edge_below_the_valence_band_top_eV": 1.13, "other_spins_edge_above_the_conduction_band_bottom_eV": 1.97, "top_and_bottom_have_opposite_spins": false}, "structure": {"cell": {"a": 11.778, "b": 5.428, "c": 5.466, "beta": 112.93}, "sites": [["Eu", "4e", 0, 0.234, 0.25], ["Np", "4c", 0.25, 0.25, 0], ["O", "8f", 0.1262, 0.4644, 0.0633], ["O", "8f", 0.1332, 0.0285, 0.6367]], "relaxed_in": "r²SCAN+U (U = 1 eV on Np)", "starting_structure": "a guess, made by putting other elements into another crystal's structure, and relaxing or resizing it with learned potentials"}, "ground_state": {"method": "r²SCAN+U", "program": "dft", "energy_above_hull_meV_per_atom": 0, "magnetic_order": "ferromagnetic"}, "notes_on_the_results": {"notes": ["The remaining notes are on the crystal's structure and ground state.", "Its Eu has a moment of about 6 μB, which marks it as trivalent, or nearly so. The real trivalent ion has no moment in its ground state, since its orbital moment, which is left out here, cancels its spin. r²SCAN+U also puts its one empty majority-spin 4f level at or just above the Fermi level, which closes any real gap or makes it far too narrow.", "The electrons with a U may settle in several states, and this is the lowest that a search found in this cell."]}, "run_times": {"this_property": ["r²SCAN+U single point with density of states (12 atoms, 6×6×6 k-mesh, 1,320-point k-mesh for the density of states, spin-polarised): 4.5 min on 16 vCPUs (Intel Xeon)."]}}